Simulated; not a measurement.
{"formula": "KNaCdO2", "space_group": "C2/c", "property": "effective masses", "method": {"name": "r²SCAN without spin–orbit coupling or phonons, as the bare bands' conductivity masses, averaged over each edge's carriers at 300 K", "program": "The DFT code and BoltzTraP2 26.3.1", "known_error": "In our tests against HSE06 with spin–orbit coupling, r²SCAN's mean masses were 8% off for the electrons of 12 semiconductors and 13% off for the holes of nine, which were mostly too light."}, "notes": ["A carrier's mass is the harmonic mean over directions.", "The distance to the next band is the least at one k-point, among the states within 0.1 eV of the edge.", "The remaining notes are on the crystal's structure and ground state.", "The gap of an oxide of Zn, Cd, In or tetravalent Sn in r²SCAN is often half the real one."], "structure": {"cell": {"a": 7.62, "b": 9.839, "c": 5.897, "beta": 129.12}, "sites": [["K", "4e", 0, 0.0997, 0.25], ["Na", "4e", 0, 0.4667, 0.25], ["Cd", "4e", 0, 0.7547, 0.25], ["O", "8f", 0.2159, 0.3762, 0.1493]], "relaxed_in": "r²SCAN", "starting_structure": "a calculated one, made by putting other elements into a structure from the Materials Project or the Crystallography Open Database and relaxing it with the learned potential PET-OMat"}, "values": {"electron_mass_mₑ": 0.38, "electron_masses_by_direction_mₑ": {"at 18° from the normal to the bc plane": 0.36, "along b": 0.37, "at 18° from c": 0.4}, "electron_density_of_states_mass_mₑ": 0.37, "effective_density_of_conduction_states_at_300_K_per_cm3": 5.6e+18, "conduction_bottom_at": "Γ", "distance_to_the_next_conduction_band_eV": 3.36, "hole_mass_mₑ": 2.3, "hole_masses_by_direction_mₑ": {"at 11° from c": 1.5, "at 11° from the normal to the bc plane": 2.3, "along b": 4.5}, "hole_density_of_states_mass_mₑ": 2.3, "effective_density_of_valence_states_at_300_K_per_cm3": 8.6e+19, "valence_top_at": "Γ", "distance_to_the_next_valence_band_eV": 0.13}, "ground_state": {"method": "r²SCAN", "program": "dft", "energy_above_hull_meV_per_atom": 1, "magnetic_order": "none"}, "run_times": {"this_property": ["r²SCAN single point with band energies (10 atoms, 60 k-points, bands at 88 k-points): 18 s on 4 vCPUs (AMD EPYC).", "r²SCAN single point with band energies, 4 runs (10 atoms, 60 k-points): from 9 s (bands at 174 k-points) to 11 s (bands at 320 k-points) on 16 vCPUs, summing to 40 s.", "BoltzTraP2, band interpolation and Boltzmann transport (10 atoms, 5 bands, 526 irreducible k-points): 7 s on 4 vCPUs (Intel Xeon).", "Together these used 12 vCPU-minutes."]}}